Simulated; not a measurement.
{"formula": "Hf3Ni2Rh2As4", "space_group": "Pm", "property": "electric field gradients and quadrupole couplings", "method": {"name": "r²SCAN", "program": "our DFT code", "known_error": "In our tests on 74 crystals, 83 quadrupole couplings of various elements lay typically 10% from the measured ones, and within 25% four times in five, though small ones can be far off."}, "notes": ["The gradients are for atoms at rest. Vzz is the tensor's principal value of largest size. A coupling is the size of eQVzz/h, for the isotope's tabulated quadrupole moment Q (Stone, IAEA, INDC(NDS)-0833, 2021). A site's number counts its element's sites in the structure's order.", "Spin–orbit coupling is left out, which can move the gradients at and beside Hf. In our tests it moved some heavy elements' by next to nothing, and Bi's in Bi₂Se₃ by over half."], "caution": "Some of these results are doubtful; see the notes after them.", "values": {"sites": {"Hf1": {"Vzz_1e21_V_per_m2": -13.0, "asymmetry": 0.02, "isotope": "177Hf", "quadrupole_coupling_size_MHz": 1063, "highest_NQR_line_MHz": 228}, "Hf2": {"Vzz_1e21_V_per_m2": -3.69, "asymmetry": 0.04, "isotope": "177Hf", "quadrupole_coupling_size_MHz": 301, "highest_NQR_line_MHz": 64.4}, "Hf3": {"Vzz_1e21_V_per_m2": 10.5, "asymmetry": 0.96, "isotope": "177Hf", "quadrupole_coupling_size_MHz": 852, "highest_NQR_line_MHz": 165}, "Ni1": {"Vzz_1e21_V_per_m2": -1.92, "asymmetry": 0.34, "isotope": "61Ni", "quadrupole_coupling_size_MHz": 7.52, "highest_NQR_line_MHz": 3.83}, "Ni2": {"Vzz_1e21_V_per_m2": 1.77, "asymmetry": 0.05, "isotope": "61Ni", "quadrupole_coupling_size_MHz": 6.93, "highest_NQR_line_MHz": 3.47}, "Rh1": {"Vzz_1e21_V_per_m2": -3.98, "asymmetry": 0.48}, "Rh2": {"Vzz_1e21_V_per_m2": 2.72, "asymmetry": 0.57}, "As1": {"Vzz_1e21_V_per_m2": 3.34, "asymmetry": 0.45, "Vzz_axis": "at 65° to its shortest bond (to Ni)", "isotope": "75As", "quadrupole_coupling_size_MHz": 25.1, "highest_NQR_line_MHz": 13.0}, "As2": {"Vzz_1e21_V_per_m2": -13.3, "asymmetry": 0.43, "Vzz_axis": "towards a neighbouring Hf", "isotope": "75As", "quadrupole_coupling_size_MHz": 100, "highest_NQR_line_MHz": 51.5}, "As3": {"Vzz_1e21_V_per_m2": 10.0, "asymmetry": 0.03, "Vzz_axis": "towards a neighbouring Rh", "isotope": "75As", "quadrupole_coupling_size_MHz": 75.6, "highest_NQR_line_MHz": 37.8}, "As4": {"Vzz_1e21_V_per_m2": 2.76, "asymmetry": 0.81, "Vzz_axis": "at 16° to its shortest bond (to Ni)", "isotope": "75As", "quadrupole_coupling_size_MHz": 20.8, "highest_NQR_line_MHz": 11.5}}}, "structure": {"cell": {"a": 6.44, "b": 3.838, "c": 7.356, "beta": 90.11}, "sites": [["Hf", "1a", 0, 0, 0], ["Hf", "1a", 0.4781, 0, 0.8543], ["Hf", "1b", 0.5479, 0.5, 0.4873], ["Ni", "1a", 0.3971, 0, 0.2283], ["Ni", "1b", 0.656, 0.5, 0.1156], ["Rh", "1a", 0.8557, 0, 0.6134], ["Rh", "1b", 0.1896, 0.5, 0.7457], ["As", "1a", 0.2387, 0, 0.5255], ["As", "1a", 0.7683, 0, 0.2893], ["As", "1b", 0.2756, 0.5, 0.0853], ["As", "1b", 0.7807, 0.5, 0.8099]], "relaxed_in": "r²SCAN", "starting_structure": "a calculated one from the Open Quantum Materials Database"}, "ground_state": {"method": "r²SCAN", "program": "our DFT code", "energy_above_hull_meV_per_atom": 54, "magnetic_order": "none"}, "notes_on_the_results": {"notes": ["By Löwdin's projections, As1's p orbital along the axis of Vzz holds 1.22 electrons, and the two across it 1.26 each on average; As2's p orbital along the axis of Vzz holds 1.35 electrons, and the two across it 1.23 each on average; As3's p orbital along the axis of Vzz holds 1.19 electrons, and the two across it 1.31 each on average. These counts move charge from anions to cations, so they compare only between sites with like neighbours, and to about 0.03 electron. In our tests an imbalance of under 0.2 electron followed the gradient poorly.", "The gradient at Ni1 and Ni2 is less sure than the known error says. In our repeats of gradients over 0.3 × 10²¹ V/m² that passed our other checks, our DFT code's and VASP's sizes differed by over a quarter at 17 of 48 sites of Ni and 12 of 44 of Ir, against 4% of all others.", "At Hf1, Hf2, Hf3, Ni1, Ni2, Rh1 and Rh2, a coarser mesh of k-points may change the gradient by up to a quarter, or by 0.04 × 10²¹ V/m² where it is small.", "Where the asymmetry is near 1, Vzz's sign and axis say little."]}, "run_times": {"this_property": ["Our DFT code, r²SCAN single point with electric field gradients, 2 runs (11 atoms): 29 s (480 k-points) and 62 s (1,008 k-points) on 16 vCPUs (AMD EPYC).", "Our DFT code, r²SCAN single point (11 atoms, 480 k-points): 47 s on 16 vCPUs (AMD EPYC).", "Together these used 37 vCPU-minutes."]}}